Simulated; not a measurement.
{"formula": "AgHg2GaS4", "space_group": "I-42m", "property": "self-trapping of a carrier as a small polaron", "of": {"carrier": "electron"}, "method": {"name": "r²SCAN supercell at one k-point, searched from several distortions in PBEsol, with the carrier's self-interaction avoided by taking its energy from an orbital of the distorted, neutral cell and its forces from a run with a twentieth of it", "program": "VASP 6.6.1, with our DFT code for the permittivities", "known_error": "In 34 cases in oxides and halides, of which only three were free holes, it agreed with measurement on whether a carrier traps itself."}, "notes": ["A starting distortion around a single atom was calculated for Hg, and for no other element.", "The values leave out spin–orbit coupling.", "The remaining notes are on the crystal's structure and ground state.", "r²SCAN puts Cu's and Ag's filled d levels too high, so such a compound's gap is typically 0.6 to 1.1 eV too narrow, and can close."], "values": {"trapping_energy_eV": 0.0}, "structure": {"cell": {"a": 5.841, "c": 11.124}, "sites": [["Ag", "2a", 0, 0, 0], ["Hg", "4d", 0, 0.5, 0.25], ["Ga", "2b", 0, 0, 0.5], ["S", "8i", 0.2304, 0.2304, 0.3856]], "relaxed_in": "r²SCAN", "starting_structure": "a calculated one, made by putting other elements into a structure from the Materials Project or the Crystallography Open Database and relaxing it with the learned potential PET-OMat"}, "ground_state": {"method": "r²SCAN", "program": "our DFT code", "energy_above_hull_meV_per_atom": 18, "magnetic_order": "none"}, "notes_on_the_results": {"notes": ["The supercell has 48 atoms, and its images lie 10.8 Å apart. In that cell, at one mean-value k-point, away from Γ, VASP relaxed two starting distortions with PBEsol, in which none bound the electron, and then the likeliest of them with r²SCAN. In r²SCAN, at that k-point, the undistorted cell's lowest empty orbital is 53% on S, 34% on Hg, 8% on Ga and 6% on Ag, counting only what lies within spheres about the atoms, which would miss much of it if it is s-like.", "No self-trapped electron was found. From the likeliest starting structure it spread too far to count as localised in both functionals, even when the forces that it exerts on the atoms were artificially increased. So the trapping energy is given as 0. A large polaron, wider than the cell, isn't ruled out."]}, "run_times": {"this_property": ["Our DFT code, r²SCAN DFPT permittivity and Born charges with their ground state (8 atoms, 75 k-points): 8.0 min on 4 vCPUs (AMD EPYC).", "Our DFT code, r²SCAN DFPT Γ-point phonons with their ground state (8 atoms, 75 k-points): 7.8 min on 16 vCPUs (AMD EPYC).", "pydefect, finite-size charge corrections: 2 s on 4 vCPUs (Intel Xeon)."]}}